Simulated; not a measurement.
{"formula": "CrPt2Zn", "space_group": "I4/mmm", "property": "magnetocrystalline anisotropy and orbital moments", "method": {"name": "r²SCAN with spin–orbit coupling, in the projected form, by second variation, summed by tetrahedra", "program": "dft", "known_error": "On 20 ferromagnetic metals in our tests, given their measured structures and orders, it had the measured easy direction for 16 and the anisotropy constant within a factor of two for 10, but another order can reverse its sign. r²SCAN has no unique form for spins that can tilt. On 60 random magnets with small cells, in the DFT code but with smearing, older PAW data and coarser k-meshes, the spin–orbit part in its multicollinear form, which we trust less, differed from the projected form's by a median of 21%, and had the other sign for 6. In the projected form, second variation came within 10% of self-consistent runs for 56 of the 58 of those that had both."}, "notes": ["With so heavy an element, second variation can be a third off a self-consistent result.", "The anisotropy is for 0 K, and includes the dipolar energy. We haven't tested the orbital moments against measurements.", "The remaining notes are on the crystal's structure and ground state.", "r²SCAN puts the magnetic metals Cr, Fe and Co too low in energy beside many of their compounds, so one that has been made can seem unstable, most of all where that element is among its competing phases.", "r²SCAN can give a metal moments that are too large, or that the real one lacks, and can choose the wrong order."], "structure": {"cell": {"a": 3.949, "c": 7.352}, "sites": [["Cr", "2a", 0, 0, 0], ["Pt", "4d", 0, 0.5, 0.25], ["Zn", "2b", 0, 0, 0.5]], "relaxed_in": "r²SCAN", "starting_structure": "a calculated one from the Alexandria database"}, "values": {"anisotropy_constant_MJ_per_m3": -3.62, "anisotropy_energy_meV_per_magnetic_atom": -1.3, "easy_plane_at_right_angles_to": "c", "direction_is_clear_of_the_k_point_error": true, "orbital_moments_μB": {"spins along c": {"Cr": 0.023, "Zn": -0.003}, "spins along a": {"Cr": 0.057, "Zn": -0.002}}}, "ground_state": {"method": "r²SCAN", "program": "dft", "energy_above_hull_meV_per_atom": 32, "magnetic_order": "antiferromagnetic"}, "notes_on_the_results": {"notes": ["In the calculated order, spins are parallel out to 3.95 Å, and opposed in all of the Cr–Cr pairs at 4.62 Å and in none at 5.58 Å. The real crystal's pattern can be another.", "Spin–orbit coupling is added to the collinear state by second variation. In r²SCAN the spin moments within atomic spheres are Cr ±3.09 μB.", "The spins lie in the plane at right angles to c. Along c they cost 1.29 meV per magnetic atom more, so K = −3.62 MJ/m³, to within about 0.15 from the k-points and how they are summed.", "In meV per magnetic atom, the energy along a less that along c is made of −1.32 from spin–orbit coupling in second variation with smearing, +0.08 from removing the smearing and −0.05 from the dipolar fields between the atoms (without a sample's shape). Half the change in each element's spin–orbit energy is Cr +0.13, Pt −1.80, Zn +0.02. That splits what two elements cause together equally between them, and would add up to the first part if second order were exact.", "Orbital moments are means over a site's atoms, projected on orthogonalised (Löwdin) atomic orbitals, in second variation, and positive where parallel to the atom's spin.", "The dipolar part is summed over the spin density of the run without spin–orbit coupling. It leaves out each atom's field on itself, taking an atom to be all the points that lie nearest to it.", "In its projected form, r²SCAN sees the spin density only along the direction that is being tested, so a tilt of the spins away from that direction has no exchange field.", "The finest k-mesh has 11,664 points. The directions' energies are summed on it by tetrahedra, which have no smearing but converge more slowly with the k-mesh. The density, the spin and orbital moments and the elements' shares have a Gaussian smearing of 0.1 eV. The PAW data and the cutoff, of 627 eV, are the defaults of the DFT code."]}, "run_times": {"this_property": ["r²SCAN single point (8 atoms, 432 k-points, spin-polarised): 20 s on 4 vCPUs (Intel Xeon).", "NumPy and SciPy, dipolar sum over the spin density: 5 s on 4 vCPUs (Intel Xeon).", "r²SCAN single point with force-theorem magnetic anisotropy, continued from the converged state, 2 runs (8 atoms, 432 k-points, spin-polarised): 3.6 min (3,456-point k-mesh for the non-self-consistent bands) and 7.7 min (11,664-point k-mesh for the non-self-consistent bands) on 4 vCPUs (Intel Xeon).", "Together these used 47 vCPU-minutes."]}}